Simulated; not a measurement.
{"formula": "UGa2", "space_group": "P6/mmm", "property": "electric field gradients and quadrupole couplings", "method": {"name": "r²SCAN", "program": "dft", "known_error": "In our tests on 74 crystals, none a known magnet or with a U, 83 quadrupole couplings lay typically 10% from the measured ones, but small ones can be far off, and in four salts with nearly degenerate d orbitals Fe's Mössbauer splittings were mostly 1.6 to 3 times too large."}, "notes": ["The gradients are for atoms at rest. Vzz is the tensor's principal value of largest size. A coupling is the size of eQVzz/h, for the isotope's tabulated quadrupole moment Q (Stone, IAEA, INDC(NDS)-0833, 2021).", "Spin–orbit coupling is left out, which can move the gradients at and beside U. In our tests it moved some heavy elements' by next to nothing, and Bi's in Bi₂Se₃ by over half.", "The gradients are those of the magnetic state, whose order, uneven filling of the orbitals or slight distortion can give a site a gradient or an asymmetry that the structure's symmetry forbids. Where it makes a site's atoms differ, the largest is given. An NQR line leaves out the hyperfine field of that order, which would split it.", "The remaining notes are on the crystal's structure and ground state.", "A partly filled 5f shell has several states in r²SCAN, and a calculation can end in one that is up to 0.1 eV per atom above the lowest, with another gap and another ranking of the magnetic orders. In our tests, r²SCAN's volumes for metals with moments on uranium ran from 4% too small to 7% too large.", "DFT can miss strong correlation in the 5f bands of uranium, so the real states at the Fermi level may be quite different.", "r²SCAN can give a metal moments that are too large, or that the real one lacks, and can choose the wrong order."], "caution": "The crystal's structure or ground state is in some doubt; see the notes after the results.", "values": {"sites": {"U": {"Vzz_1e21_V_per_m2": null}, "Ga": {"Vzz_1e21_V_per_m2": -0.96, "asymmetry": 0.15, "Vzz_axis": "along c", "isotope": "69Ga", "quadrupole_coupling_size_MHz": 3.99, "highest_NQR_line_MHz": 2.0}}}, "structure": {"cell": {"a": 4.241, "c": 4.1}, "sites": [["U", "1a", 0, 0, 0], ["Ga", "2d", "1/3", "2/3", 0.5]], "relaxed_in": "r²SCAN", "starting_structure": "a measured one from the Crystallography Open Database"}, "ground_state": {"method": "r²SCAN", "program": "dft", "energy_above_hull_meV_per_atom": 0, "magnetic_order": "antiferromagnetic"}, "notes_on_the_results": {"notes": ["In 10²¹ V/m², Vzz comes out as −2.97 (asymmetry 0.59) at U. That isn't given as a value, since the f shell may be partly filled, and this calculation can't be relied on for which of its orbitals are filled.", "By Löwdin's projections, Ga's p orbital along the axis of Vzz holds 0.81 electrons, and the two across it 0.73 each on average. These counts move charge from anions to cations, so they compare only between sites with like neighbours, and to about 0.03 electron. In our tests an imbalance of under 0.2 electron followed the gradient poorly.", "The remaining notes are on the crystal's structure and ground state.", "The ground state's moments on uranium are the spins alone, without the orbital moments that spin–orbit coupling brings. The real moments on uranium, and their order, may be quite different, and in many such metals they vanish.", "In its magnetic order, a distortion strains the crystal by up to 0.9% and shifts atoms by up to 0.01 Å, which is averaged out in the structure that is given."]}, "run_times": {"this_property": ["r²SCAN single point with electric field gradients, 2 runs (12 atoms, spin-polarised): 46 s (360 k-points) and 66 s (756 k-points) on 16 vCPUs (AMD EPYC).", "r²SCAN single point (12 atoms, 1,024 k-points, spin-polarised): 1.8 min on 16 vCPUs (AMD EPYC).", "Together these used 59 vCPU-minutes."]}}